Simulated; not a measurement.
{"formula": "PaO2", "space_group": "Fm-3m", "property": "plasma frequency and Fermi velocity", "method": {"name": "r²SCAN", "program": "The DFT code and BoltzTraP2 26.3.1", "known_error": "In our tests on 28 metals, its plasma frequencies missed the measured ones by 13% in the median and were mostly too high, most of all in the magnets Fe and FeSn, at 1.7 and 2.6 times the measured."}, "notes": ["BoltzTraP2 interpolated the bands from 165 irreducible k-points. The sums over the Fermi surface are at 300 K, without spin–orbit coupling. The plasma frequency is Drude's, unscreened. All electrons are taken to have one mean free path λ, which isn't calculated. Correlations that make electrons heavier are left out.", "In reality an actinide's 5f bands are much changed by spin–orbit coupling and by correlation, which are left out, so these figures are only a rough guide wherever those bands reach the Fermi level.", "The remaining notes are on the crystal's structure and ground state.", "Few compounds of Pa have been made, so a missing competing phase is likelier than usual."], "caution": "The crystal's structure or ground state is in some doubt; see the notes after the results.", "structure": {"cell": {"a": 5.437}, "sites": [["Pa", "4a", 0, 0, 0], ["O", "8c", 0.25, 0.25, 0.25]], "relaxed_in": "r²SCAN", "starting_structure": "a measured one from the Crystallography Open Database"}, "values": {"plasma_frequency_eV": 3.16, "rms_fermi_velocity_1e5_m_per_s": 2.85, "resistivity_times_mean_free_path_1e-16_ohm_m2": 14.2}, "ground_state": {"method": "r²SCAN", "program": "dft", "energy_above_hull_meV_per_atom": 0, "magnetic_order": "none"}, "notes_on_the_results": {"notes": ["On their own k-mesh, these sums have 0.63 states per eV and atom at the Fermi level.", "The remaining notes are on the crystal's structure and ground state.", "r²SCAN puts the filled 5f levels of protactinium too high and the empty ones too low, which can close a gap. Such salts are usually insulators, so the real crystal may well have a gap.", "Spin–orbit coupling takes the ground state's density of states at the Fermi level from 0.65 to 0.87 per eV per atom. So large a change may come from a sharp peak, and is then unreliable."]}, "run_times": {"this_property": ["r²SCAN single point with band energies, 3 runs (3 atoms, 10×10×10 k-mesh): from 3 s (bands at 72 k-points) to 4 s (bands at 320 k-points) on 4 vCPUs (AMD EPYC), summing to 10 s.", "BoltzTraP2, band interpolation and Boltzmann transport, 2 runs (3 atoms, 3 bands): 6 s (72 irreducible k-points) and 6 s (165 irreducible k-points) on 4 vCPUs (AMD EPYC).", "Together these used 88 vCPU-seconds."]}}